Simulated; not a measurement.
{"formula": "Fe2AlGe", "space_group": "Fm-3m", "property": "magnetic ground state among collinear orders", "method": {"name": "r²SCAN", "program": "dft", "known_error": "On metals of V to Ni other than oxides and halides in our tests, it told rightly whether a magnet has a net moment or is an antiferromagnet in 82 of 96, made strong magnets' net moments 14% too large on average, and gave moments to 13 of 22 that have no magnetic order. Its competing phases and elements may have used one too. Put on one zero, their energies agreed within 0.13 meV per atom in nine of ten, but about one magnetic run in fifty ended in another state."}, "notes": ["The moments are spins alone, and a site's is that within a sphere whose radius is about 0.4 of its atom's shortest bond.", "r²SCAN puts the magnetic metals Cr, Fe and Co too low in energy beside many of their compounds, so one that has been made can seem unstable, most of all where that element is among its competing phases.", "r²SCAN can give a metal moments that are too large, or that the real one lacks, and can choose the wrong order."], "caution": "Some of these results are doubtful; see the notes after them.", "structure": {"cell": {"a": 5.722}, "sites": [["Fe", "8c", 0.25, 0.25, 0.25], ["Al", "4a", 0, 0, 0], ["Ge", "4b", 0.5, 0.5, 0.5]], "relaxed_in": "r²SCAN", "starting_structure": "a calculated one from the Materials Project"}, "values": {"magnetic_order": "antiferromagnetic", "kind_of_order_is_decided_in_this_method": true, "net_moment_μB_per_formula_unit": 0.0, "site_moments_μB": {"Fe": [1.16, -1.16]}, "list_of_orders": [{"order": "the ground state's order (spins opposed in all of the Fe–Fe pairs at 2.83 Å)", "energy_meV_per_magnetic_atom": -5.4}, {"order": "parallel spins (0.2 μB on Fe)", "energy_meV_per_magnetic_atom": 0}, {"order": "spins opposed in half of the Fe–Fe pairs at 2.83 Å (0.3 μB on Fe)", "energy_meV_per_magnetic_atom": 2.2}, {"order": "no moments", "energy_meV_per_magnetic_atom": 3.2}]}, "ground_state": {"method": "r²SCAN", "program": "dft", "energy_above_hull_meV_per_atom": 198}, "notes_on_the_results": {"notes": ["By their coarse meshes of k-points, the list's energies can be several meV off.", "Spins are opposed in all of the Fe–Fe pairs at 2.86 Å and in none at 4.05 Å. The spins form alternating (111) layers, 1.7 Å apart.", "This is the lowest state found from 13 collinear starts. The list's distances and energies, per Fe, are from rougher runs with fewer k-points, on the structure relaxed from parallel spins. With the two compared states relaxed and with the full k-points, this state lies 14.8 meV per Fe below parallel spins."]}}